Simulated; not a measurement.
{"formula": "CuMg2GaS4", "space_group": "I-42m", "property": "self-trapping of a carrier as a small polaron", "of": {"carrier": "electron"}, "method": {"name": "r²SCAN supercell at one k-point, searched from several distortions in PBEsol, with the carrier's self-interaction avoided by taking its energy from an orbital of the distorted, neutral cell and its forces from a run with a twentieth of it, and corrected for the cell's size", "program": "VASP 6.6.1, with our DFT code for the permittivities, and pydefect 0.10.1 for the correction", "known_error": "In 34 cases in oxides and halides, of which only three were free holes, it agreed with measurement on whether a carrier traps itself."}, "notes": ["A starting distortion around a single atom was calculated for Ga and Cu, and for no other element.", "The remaining notes are on the crystal's structure and ground state.", "r²SCAN puts Cu's and Ag's filled d levels too high, so such a compound's gap is typically 0.6 to 1.1 eV too narrow, and can close."], "structure": {"cell": {"a": 5.494, "c": 10.919}, "sites": [["Cu", "2a", 0, 0, 0], ["Mg", "4d", 0, 0.5, 0.25], ["Ga", "2b", 0, 0, 0.5], ["S", "8i", 0.2464, 0.2464, 0.384]], "relaxed_in": "r²SCAN", "starting_structure": "a calculated one, made by putting other elements into a structure from the Materials Project or the Crystallography Open Database and relaxing it with the learned potential PET-OMat"}, "values": {"trapping_energy_eV": 0.0}, "ground_state": {"method": "r²SCAN", "program": "our DFT code", "energy_above_hull_meV_per_atom": 38, "magnetic_order": "none"}, "notes_on_the_results": {"notes": ["The supercell has 48 atoms, and its images lie 10.3 Å apart. In that cell, at one mean-value k-point, away from Γ, VASP relaxed two starting distortions with PBEsol, and then with r²SCAN the lowest that stayed localised and the likeliest that didn't. In r²SCAN, at that k-point, the undistorted cell's lowest empty orbital is 48% on S, 34% on Ga and 16% on Cu, counting only what lies within spheres about the atoms, which would miss much of it if it is s-like. The electron's level is the energy of the lowest empty orbital of the distorted, neutral cell.", "A localised electron is only metastable, and costs 0.30 eV more than a free one at the conduction-band bottom. So the trapping energy is given as 0. Its level lies 0.36 eV below that edge, and the distortion costs 0.66 eV.", "38% of its orbital is on one Ga, with 41% in all on four S nearby. The Ga's 4 bonds to S, of 2.30 Å, lengthen by 0.16 Å.", "These energies already include pydefect's correction for the cell's small size, mostly for the ions' polarisation beyond it. It lowers the electron's energy by 0.10 eV and deepens its level by 0.22 eV, but those parts depend on the supercell, and only the totals belong to the crystal. The correction uses a high-frequency permittivity of 4.9 to 5.4 by axis, and a static permittivity of 7.5 to 7.7 by axis."]}, "run_times": {"this_property": ["Our DFT code, r²SCAN single point (8 atoms, 75 k-points): 9 s on 4 vCPUs (Intel Xeon Platinum 8124M).", "Our DFT code, r²SCAN DFPT Γ-point phonons, permittivity and Born charges with their ground state (8 atoms, 5×5×5 k-mesh, further k-points of its own for the field's response): 28 s on 16 vCPUs (AMD EPYC).", "pydefect, finite-size charge corrections, 2 runs: 3 s each on 4 vCPUs (AMD EPYC)."]}}